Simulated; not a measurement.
{"formula": "CsAc(SeO4)2", "space_group": "P-3", "property": "orbital make-up of the electronic states", "method": {"name": "r²SCAN, with Löwdin's projections of the states", "program": "our DFT code", "known_error": "In our tests on 61 crystals, our DFT code and VASP agreed within 0.05 eV on a centre and 1 point on a share nine times in ten, but another choice of orbitals often changes a share by 10 to 60% of itself, and typically moves a centre by 0.1 eV, or by 0.3 for an early metal's d and 0.7 for a metal's p."}, "notes": ["Our DFT code projects the states on free atoms' orbitals, made orthogonal by Löwdin's method, and our own script averages over energy, so counts and shares are approximate.", "A shell's centre is the mean energy of the middle 80% of its filled states, over all its element's atoms, and its marks are the means around their 10% and 90% points. Its count includes its share of the bonds, so a formally empty shell has one too.", "What a shell has below the lowest energy that is counted, as in the 2s bands of N, O and F, is left out, so its count can be short.", "Energies are from the valence-band top, and states are counted down to −12 eV, or −17 for Cs 5p. A shell may have gaps between its marks, so its centre is a mean and needn't be a level. Weight in a distant band can pull a mark far out, and the centre too.", "The shares of the highest filled and the lowest empty state are means over any states that are degenerate with them. Those within 0.3 eV can differ, since a flatter band nearby can outweigh that state.", "The empty d shell of Cs isn't projected on, so the other atoms' shares take in part of that weight.", "The d shell of Ac is wide enough to take in part of the neighbours' states, so its weight in the filled states can be too high.", "The f shell of Ac is empty in the free atom, so its count is mixed in from other states, and its weight in the filled states depends much on the projection.", "These states are calculated without spin–orbit coupling, which would split Cs 5p and Se 4p.", "The remaining notes are on the crystal's structure and ground state.", "The gap in r²SCAN is typically 20 to 30% too narrow, by our tests."], "caution": "Some of these results are doubtful; see the notes after them.", "values": {"filled_shells": {"Cs 5p": {"electrons_per_atom": 6.0, "centre_eV": -5.37, "lower_mark_eV": -5.5, "upper_mark_eV": -4.9}, "Ac 6d": {"electrons_per_atom": 1.0, "centre_eV": -2.98, "lower_mark_eV": -7.1, "upper_mark_eV": -0.8}, "Ac 5f": {"electrons_per_atom": 0.4, "centre_eV": -2.14, "lower_mark_eV": -5.6, "upper_mark_eV": -0.3}, "Se 4p": {"electrons_per_atom": 1.4, "centre_eV": -4.88, "lower_mark_eV": -5.5, "upper_mark_eV": -3.7}, "O 2p": {"electrons_per_atom": 4.8, "centre_eV": -1.76, "lower_mark_eV": -5.2, "upper_mark_eV": -0.2}}, "shares_within_0.3_eV_of_the_valence_band_top_percent": {"O 2p": 97, "Ac 5f": 1, "Ac 6d": 1, "the rest": 2}, "shares_within_0.3_eV_of_the_conduction_band_bottom_percent": {"O 2p": 24, "the rest": 76}, "shares_of_the_highest_filled_state_percent": {"O 2p": 97, "the rest": 2}, "shares_of_the_lowest_empty_state_percent": {"O 2p": 21, "the rest": 79}}, "structure": {"cell": {"a": 5.655, "c": 9.174}, "sites": [["Cs", "1a", 0, 0, 0], ["Ac", "1b", 0, 0, 0.5], ["Se", "2d", "1/3", "2/3", 0.2618], ["O", "2d", "1/3", "2/3", 0.0857], ["O", "6g", 0.0869, 0.3738, 0.3273]], "relaxed_in": "r²SCAN", "starting_structure": "a calculated one from the Alexandria database"}, "ground_state": {"method": "r²SCAN", "program": "our DFT code", "energy_above_hull_meV_per_atom": 33, "magnetic_order": "none"}, "notes_on_the_results": {"notes": ["The highest energy at which Cs 5p holds most of the states is −5.23 eV, with no empty range between that and the next filled states.", "The rest of the states lies in shells that aren't named, such as most elements' outer s, or in no orbital, as between the atoms. At the conduction-band bottom it is so large that the named shells are a poor description. Most metals' empty p shells aren't projected on, so their neighbours' counts and shares take in part of that weight.", "The remaining notes are on the crystal's structure and ground state.", "The crystal lies 33 meV per atom above another structure of this formula, one built by analogy with a form of NaPrSe₂O₈, in space group C2/m."]}, "run_times": {"this_property": ["Our DFT code, r²SCAN single point with density of states (12 atoms, 75 k-points, 864-point k-mesh for the density of states): 30 s on 16 vCPUs (Intel Xeon)."]}}